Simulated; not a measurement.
{"formula": "KNi(SO4)F", "space_group": "Pna2_1", "property": "magnetic ground state among collinear orders", "method": {"name": "r²SCAN+U (U = 2.4 eV on Ni)", "program": "dft", "known_error": "On oxides and halides with a U in our tests, it told rightly whether a magnet has a net moment or is an antiferromagnet in 158 of 184, missed measured ordered moments by 0.3 μB on average, and gave an order to 10 of 11 that really have none. Its competing phases and elements may have used any of our builds. Put on one zero, their energies agreed within 0.13 meV per atom in nine of ten, but about one magnetic run in fifty ended in another state."}, "notes": ["The moments are spins alone, and a site's is that within a sphere whose radius is about 0.4 of its atom's shortest bond.", "A label such as Ni1 counts that element's sites, in the structure's order.", "In our tests on oxides of divalent Mn or Ni, the gap in r²SCAN with a U was mostly too narrow, by up to 1.8 eV."], "caution": "Some of these results are doubtful; see the notes after them.", "structure": {"cell": {"a": 12.885, "b": 6.423, "c": 10.67}, "sites": [["K", "4a", 0.1082, 0.1956, 0], ["K", "4a", 0.1291, 0.7727, 0.2573], ["Ni", "4a", 0.1248, 0.5007, 0.5457], ["Ni", "4a", 0.2499, 0.2549, 0.2946], ["S", "4a", 0.003, 0.6609, 0.7971], ["S", "4a", 0.1806, 0.0029, 0.5434], ["O", "4a", 0.0117, 0.4814, 0.4055], ["O", "4a", 0.0152, 0.5272, 0.6843], ["O", "4a", 0.0893, 0.2044, 0.2785], ["O", "4a", 0.093, 0.7982, 0.8173], ["O", "4a", 0.1103, 0.8229, 0.5222], ["O", "4a", 0.1155, 0.1853, 0.5697], ["O", "4a", 0.2468, 0.4619, 0.1484], ["O", "4a", 0.2466, 0.0309, 0.4304], ["F", "4a", 0.2301, 0.4946, 0.4096], ["F", "4a", 0.2405, 0.53, 0.6659]], "relaxed_in": "r²SCAN+U (U = 2.4 eV on Ni)", "starting_structure": "a calculated one from the Materials Cloud three-dimensional crystals database, as copied in the data set Massive Atomic Diversity"}, "values": {"magnetic_order": "antiferromagnetic", "kind_of_order_is_decided_in_this_method": true, "net_moment_μB_per_formula_unit": 0.0, "site_moments_μB": {"Ni1": [1.73, -1.73], "Ni2": [1.73, -1.73]}, "list_of_orders": [{"order": "the ground state's order (spins opposed in all of the Ni1–Ni2 pairs at 3.51 Å, none at 5.71 Å and half at 5.73 Å)", "energy_meV_per_magnetic_atom": -6.4}, {"order": "spins opposed in all of the Ni1–Ni2 pairs at 3.51 Å, all at 5.71 Å and none at 5.73 Å", "energy_meV_per_magnetic_atom": -5.5}, {"order": "spins opposed in 3/4 of the Ni1–Ni2 pairs at 3.51 Å, 3/4 at 5.71 Å and 1/4 at 5.73 Å", "energy_meV_per_magnetic_atom": -4.5}, {"order": "spins opposed in half of the Ni1–Ni2 pairs at 3.51 Å, none at 5.71 Å and half at 5.73 Å", "energy_meV_per_magnetic_atom": -4.2}, {"order": "parallel spins", "energy_meV_per_magnetic_atom": 0}]}, "ground_state": {"method": "r²SCAN+U", "program": "dft", "energy_above_hull_meV_per_atom": 0}, "notes_on_the_results": {"notes": ["By their coarse meshes of k-points, the list's energies can be several meV off.", "Spins are opposed in all of the Ni1–Ni2 pairs at 3.51 Å.", "This is the lowest state found from 49 collinear starts. The list's distances and energies, per Ni, are from rougher runs with fewer k-points, on the structure relaxed from parallel spins. With the full k-points, and relaxed only where that promised a gain, this state lies 6.4 meV per Ni below parallel spins. Relaxing this order promised next to no gain, so its structure is the one to which the parallel start relaxed. The list leaves out further states, from −4.0 up."]}}